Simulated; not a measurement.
{"material": "CuZn(110) on V-ended VB₂(0001) (aluminium diboride structure)", "family": "metal films on borides", "design": {"metal": "CuZn(110)", "substrate": "VB2(0001):V"}, "interface": "CuZn(110) on V-ended VB₂(0001) (aluminium diboride structure)", "metal_structure": "caesium chloride", "model": "A clean film on a clean face, at 0 K. It is strained to a common cell with at least six of its atoms to a layer, and never to a smaller one or a multiple of that, even where the two lattices match, so it usually meets the face at many different sites. The work of adhesion is the work to part them, or twice the metal's surface energy if that is less. The contact angle follows from it by the Young–Dupré equation.", "method": "r²SCAN+rVV10 with PAW at 450 eV, in the DFT code. The learned potential PET-MAD searched for the face's reconstruction and the film's placing, and DFT relaxed the lowest that it found, with the ceramic's lower half held and the film's outer layers rigid. There is no dipole correction. Each material's crystal and surface energy, and an insulator's band edges, were calculated once beforehand, and aren't among this design's timed runs.", "check_against_measurements": {"summary": "The work of adhesion was compared with published wetting, mostly read at second hand (Samsonov 1973, Passerone 2006 and 2007, and others). Nearly all is of liquid drops, whose works were divided by 0.78, the median ratio of the liquids' measured tensions to the calculated surface energies. On 18 pairs, changes were 1.21 J/m² off, against 1.36 for predicting none. All 18 were calculated to wet fully, though 13 were measured at over 90°, perhaps on oxidised faces. Each value is then twice the metal's surface energy, whatever the substrate. With one disputed pair, Cu on TiB₂, the method is no better than predicting no change. The height is unchecked. Those pairs are all on TiB₂, ZrB₂ and HfB₂, so the other borides are unchecked, as are films of Sb, Bi and compounds.", "properties": {"work of adhesion": {"bar": "missed, with an error in a change of 1.21 J/m² where at most 0.45 was allowed, and 55% of signs right where 80% were needed", "least_change_taken_as_resolved": "1.3 J/m²"}}}, "known_limit": "The work to part is the strained film's, while the metal's surface energy is the unstrained one. The contact angle, the cap on the work of adhesion and any interface energy therefore mix the two, and may be biased where the strain changes the film's area by over 5%, as it does in this cell. The size of that bias wasn't calculated.", "warnings": ["The film is perfectly ordered, and none of its elements is let gather at a face. Its contact angle is only formal."], "caution": "Some of these results are doubtful; see the notes after them.", "work_of_adhesion_J_per_m2": 3.23, "work_to_part_J_per_m2": 4.11, "work_to_part_before_sides_relax_J_per_m2": 4.48, "work_to_part_by_PET_MAD_J_per_m2": 3.86, "given_back_as_sides_relax_J_per_m2": {"film": 0.31, "ceramic": 0.06}, "contact_angle_degrees": 0, "metal_surface_energy_J_per_m2": 1.61, "ceramic_surface_energy_mean_of_both_faces_J_per_m2": 3.79, "first_layer_above_highest_ceramic_atom_angstrom": 2.08, "first_layer_to_nearest_ceramic_atom": {"Cu–B": {"least_angstrom": 3.4, "mean_angstrom": 3.52, "film_atoms": 6, "film_atoms_near_the_least": 6, "near_means_within_angstrom": 0.35}, "Cu–V": {"least_angstrom": 2.44, "mean_angstrom": 2.52, "film_atoms": 6, "film_atoms_near_the_least": 6, "near_means_within_angstrom": 0.35}, "Zn–B": {"least_angstrom": 3.46, "mean_angstrom": 3.49, "film_atoms": 6, "film_atoms_near_the_least": 6, "near_means_within_angstrom": 0.35}, "Zn–V": {"least_angstrom": 2.52, "mean_angstrom": 2.58, "film_atoms": 6, "film_atoms_near_the_least": 6, "near_means_within_angstrom": 0.35}}, "in_the_top_angstrom_of_a_cell_of_the_bare_face": "1 V", "area_angstrom2": 77.1, "film_principal_strains": [0.0477, 0.0266], "angle_as_laid_between_film_shortest_in_plane_bond_and_face_shortest_repeat_degrees": 19.1, "k_mesh": [5, 2, 1], "crystals": ["CuZn is indexed in Pm-3m, with a = 2.906 Å, as DFT relaxed it. It started from the Crystallography Open Database's entry 9008814, which PET-MAD relaxed first."], "structure_relaxed_by_PET_MAD": {"cell_angstrom": [[0.0, 5.167, 0.0], [-14.917, 0.0, 0.0], [0.0, 0.0, 26.701]], "elements": ["B", "B", "B", "B", "B", "B", "B", "B", "B", "B", "B", "B", "B", "B", "B", "B", "B", "B", "B", "B", "V", "V", "V", "V", "V", "V", "V", "V", "V", "V", "B", "B", "B", "B", "B", "B", "B", "B", "B", "B", "B", "B", "B", "B", "B", "B", "B", "B", "B", "B", "V", "V", "V", "V", "V", "V", "V", "V", "V", "V", "B", "B", "B", "B", "B", "B", "B", "B", "B", "B", "B", "B", "B", "B", "B", "B", "B", "B", "B", "B", "V", "V", "V", "V", "V", "V", "V", "V", "V", "V", "Zn", "Zn", "Zn", "Zn", "Zn", "Zn", "Cu", "Cu", "Cu", "Cu", "Cu", "Cu", "Zn", "Zn", "Zn", "Zn", "Zn", "Zn", "Cu", "Cu", "Cu", "Cu", "Cu", "Cu", "Zn", "Zn", "Zn", "Zn", "Zn", "Zn", "Cu", "Cu", "Cu", "Cu", "Cu", "Cu", "Zn", "Zn", "Zn", "Zn", "Zn", "Zn", "Cu", "Cu", "Cu", "Cu", "Cu", "Cu"], "positions_angstrom": [[-11.934, 1.723, 5.5], [-13.425, 4.307, 5.5], [-8.95, 1.723, 5.5], [-10.442, 4.307, 5.5], [-5.967, 1.723, 5.5], [-7.458, 4.307, 5.5], [-2.983, 1.723, 5.5], [-4.475, 4.307, 5.5], [0.0, 1.723, 5.5], [-1.492, 4.307, 5.5], [-10.442, 0.862, 5.5], [-11.934, 3.446, 5.5], [-7.458, 0.862, 5.5], [-8.95, 3.446, 5.5], [-4.475, 0.862, 5.5], [-5.967, 3.446, 5.5], [-1.492, 0.862, 5.5], [-2.983, 3.446, 5.5], [-13.425, 0.862, 5.5], [-14.917, 3.446, 5.5], [-11.934, 0.0, 7.028], [-13.426, 2.584, 7.028], [-8.95, 0.0, 7.028], [-10.442, 2.584, 7.028], [-5.967, 0.0, 7.028], [-7.459, 2.584, 7.028], [-2.984, 0.0, 7.028], [-4.475, 2.584, 7.028], [-0.0, 0.0, 7.028], [-1.492, 2.584, 7.028], [-11.934, 1.722, 8.507], [-13.425, 4.306, 8.507], [-8.95, 1.722, 8.507], [-10.442, 4.306, 8.507], [-5.967, 1.722, 8.507], [-7.459, 4.306, 8.507], [-2.983, 1.722, 8.507], [-4.475, 4.306, 8.507], [0.0, 1.722, 8.507], [-1.492, 4.306, 8.507], [-10.442, 0.861, 8.507], [-11.934, 3.445, 8.507], [-7.459, 0.861, 8.507], [-8.95, 3.445, 8.507], [-4.475, 0.861, 8.507], [-5.967, 3.445, 8.507], [-1.492, 0.861, 8.507], [-2.983, 3.445, 8.507], [-13.425, 0.861, 8.507], [-0.0, 3.445, 8.507], [-11.935, 0.005, 9.999], [-13.425, 2.584, 9.999], [-8.95, 0.009, 10.005], [-10.44, 2.592, 9.999], [-5.966, -0.0, 10.007], [-7.457, 2.589, 10.007], [-2.982, -0.008, 10.005], [-4.475, 2.577, 10.005], [0.001, -0.002, 10.0], [-1.491, 2.578, 9.998], [-11.933, 1.732, 11.537], [-13.43, 4.306, 11.528], [-8.947, 1.746, 11.541], [-10.446, 4.326, 11.535], [-5.966, 1.718, 11.544], [-7.462, 4.323, 11.561], [-2.984, 1.698, 11.561], [-4.47, 4.288, 11.571], [0.001, 1.718, 11.55], [-1.484, 4.293, 11.531], [-10.447, 0.881, 11.547], [-11.933, 3.455, 11.541], [-7.463, 0.875, 11.568], [-8.948, 3.47, 11.558], [-4.469, 0.841, 11.551], [-5.968, 3.446, 11.539], [-1.485, 0.85, 11.536], [-2.986, 3.422, 11.537], [-13.427, 0.865, 11.535], [0.003, 3.44, 11.544], [-11.978, 5.174, 12.918], [-13.412, 2.587, 12.921], [-8.993, 5.225, 12.952], [-10.42, 2.62, 12.914], [-5.96, 5.162, 12.936], [-7.431, 2.619, 12.946], [-2.917, 5.104, 12.937], [-4.512, 2.535, 12.942], [0.015, 5.163, 12.941], [-1.504, 2.578, 12.911], [-5.782, 3.638, 15.057], [-4.118, 5.875, 15.062], [-8.905, 7.101, 15.042], [-13.284, 4.06, 15.062], [-11.428, 6.632, 15.02], [-16.381, 6.225, 15.011], [-6.531, 6.409, 15.09], [-3.223, 3.164, 15.046], [-8.156, 4.328, 15.103], [-13.914, 6.566, 15.119], [-10.712, 4.173, 14.971], [-15.734, 3.773, 15.027], [-7.405, 5.471, 17.186], [-4.946, 7.339, 17.082], [-9.776, 3.703, 17.154], [-14.827, 5.334, 17.098], [-12.441, 7.527, 17.142], [-17.273, 4.025, 17.134], [-4.887, 4.738, 17.16], [-17.468, 6.623, 17.172], [-7.372, 2.852, 17.071], [-12.17, 4.954, 17.057], [-9.928, 6.287, 17.151], [-14.935, 2.734, 17.096], [-6.154, 3.843, 19.146], [-3.668, 5.565, 19.146], [-8.64, 7.288, 19.146], [-13.613, 3.843, 19.146], [-11.127, 5.565, 19.146], [-16.099, 7.288, 19.146], [-6.154, 6.426, 19.146], [-3.668, 2.982, 19.146], [-8.64, 4.704, 19.146], [-13.613, 6.426, 19.146], [-11.127, 2.982, 19.146], [-16.099, 4.704, 19.146], [-7.397, 5.565, 21.201], [-4.911, 7.288, 21.201], [-9.884, 3.843, 21.201], [-14.856, 5.565, 21.201], [-12.37, 7.288, 21.201], [-17.342, 3.843, 21.201], [-4.911, 4.704, 21.201], [-17.342, 6.426, 21.201], [-7.397, 2.982, 21.201], [-12.37, 4.704, 21.201], [-9.884, 6.426, 21.201], [-14.856, 2.982, 21.201]]}, "structure_relaxed_by_DFT": {"cell_angstrom": [[0.0, 5.167, 0.0], [-14.917, 0.0, 0.0], [0.0, 0.0, 26.701]], "elements": ["B", "B", "B", "B", "B", "B", "B", "B", "B", "B", "B", "B", "B", "B", "B", "B", "B", "B", "B", "B", "V", "V", "V", "V", "V", "V", "V", "V", "V", "V", "B", "B", "B", "B", "B", "B", "B", "B", "B", "B", "B", "B", "B", "B", "B", "B", "B", "B", "B", "B", "V", "V", "V", "V", "V", "V", "V", "V", "V", "V", "B", "B", "B", "B", "B", "B", "B", "B", "B", "B", "B", "B", "B", "B", "B", "B", "B", "B", "B", "B", "V", "V", "V", "V", "V", "V", "V", "V", "V", "V", "Zn", "Zn", "Zn", "Zn", "Zn", "Zn", "Cu", "Cu", "Cu", "Cu", "Cu", "Cu", "Zn", "Zn", "Zn", "Zn", "Zn", "Zn", "Cu", "Cu", "Cu", "Cu", "Cu", "Cu", "Zn", "Zn", "Zn", "Zn", "Zn", "Zn", "Cu", "Cu", "Cu", "Cu", "Cu", "Cu", "Zn", "Zn", "Zn", "Zn", "Zn", "Zn", "Cu", "Cu", "Cu", "Cu", "Cu", "Cu"], "positions_angstrom": [[-11.934, 1.723, 5.5], [-13.425, 4.307, 5.5], [-8.95, 1.723, 5.5], [-10.442, 4.307, 5.5], [-5.967, 1.723, 5.5], [-7.458, 4.307, 5.5], [-2.983, 1.723, 5.5], [-4.475, 4.307, 5.5], [0.0, 1.723, 5.5], [-1.492, 4.307, 5.5], [-10.442, 0.862, 5.5], [-11.934, 3.446, 5.5], [-7.458, 0.862, 5.5], [-8.95, 3.446, 5.5], [-4.475, 0.862, 5.5], [-5.967, 3.446, 5.5], [-1.492, 0.862, 5.5], [-2.983, 3.446, 5.5], [-13.425, 0.862, 5.5], [-14.917, 3.446, 5.5], [-11.934, 0.0, 7.028], [-13.426, 2.584, 7.028], [-8.95, 0.0, 7.028], [-10.442, 2.584, 7.028], [-5.967, 0.0, 7.028], [-7.459, 2.584, 7.028], [-2.984, 0.0, 7.028], [-4.475, 2.584, 7.028], [-0.0, 0.0, 7.028], [-1.492, 2.584, 7.028], [-11.934, 1.722, 8.507], [-13.425, 4.306, 8.507], [-8.95, 1.722, 8.507], [-10.442, 4.306, 8.507], [-5.967, 1.722, 8.507], [-7.459, 4.306, 8.507], [-2.983, 1.722, 8.507], [-4.475, 4.306, 8.507], [0.0, 1.722, 8.507], [-1.492, 4.306, 8.507], [-10.442, 0.861, 8.507], [-11.934, 3.445, 8.507], [-7.459, 0.861, 8.507], [-8.95, 3.445, 8.507], [-4.475, 0.861, 8.507], [-5.967, 3.445, 8.507], [-1.492, 0.861, 8.507], [-2.983, 3.445, 8.507], [-13.425, 0.861, 8.507], [0.0, 3.445, 8.507], [-11.936, 0.003, 10.006], [-13.425, 2.584, 10.006], [-8.951, 0.008, 10.013], [-10.44, 2.59, 10.006], [-5.967, -0.004, 10.015], [-7.46, 2.589, 10.013], [-2.983, -0.01, 10.014], [-4.476, 2.574, 10.014], [0.001, -0.003, 10.007], [-1.493, 2.576, 10.006], [-11.932, 1.727, 11.534], [-13.429, 4.301, 11.524], [-8.946, 1.74, 11.535], [-10.448, 4.321, 11.538], [-5.969, 1.714, 11.531], [-7.465, 4.32, 11.556], [-2.987, 1.696, 11.561], [-4.47, 4.288, 11.569], [-0.0, 1.716, 11.544], [-1.483, 4.292, 11.521], [-10.45, 0.873, 11.538], [-11.933, 3.448, 11.539], [-7.463, 0.871, 11.562], [-8.948, 3.465, 11.55], [-4.467, 0.837, 11.555], [-5.968, 3.443, 11.532], [-1.486, 0.848, 11.536], [-2.989, 3.42, 11.538], [-13.429, 0.861, 11.52], [0.003, 3.437, 11.542], [-11.983, 5.169, 12.9], [-13.414, 2.566, 12.901], [-8.995, 5.213, 12.926], [-10.415, 2.604, 12.884], [-5.967, 5.166, 12.909], [-7.428, 2.613, 12.926], [-2.909, 5.097, 12.927], [-4.521, 2.536, 12.921], [0.019, 5.163, 12.92], [-1.51, 2.592, 12.883], [-5.77, 3.673, 15.009], [-4.084, 5.832, 15.032], [-8.88, 7.1, 15.009], [-13.304, 3.988, 15.03], [-11.389, 6.61, 14.978], [-16.351, 6.278, 14.984], [-6.483, 6.436, 15.029], [-3.23, 3.09, 15.008], [-8.143, 4.334, 15.036], [-13.859, 6.486, 15.056], [-10.724, 4.145, 14.92], [-15.782, 3.846, 14.965], [-7.438, 5.511, 17.104], [-4.926, 7.39, 17.007], [-9.762, 3.714, 17.083], [-14.83, 5.309, 17.035], [-12.464, 7.578, 17.057], [-17.314, 4.085, 17.05], [-4.957, 4.799, 17.117], [-17.47, 6.667, 17.112], [-7.355, 2.881, 17.001], [-12.185, 5.011, 16.967], [-9.944, 6.298, 17.085], [-14.969, 2.7, 16.98], [-6.15, 3.846, 19.053], [-3.664, 5.569, 19.053], [-8.637, 7.291, 19.053], [-13.609, 3.846, 19.053], [-11.123, 5.569, 19.053], [-16.095, 7.291, 19.053], [-6.15, 6.43, 19.053], [-3.664, 2.985, 19.053], [-8.637, 4.708, 19.053], [-13.609, 6.43, 19.053], [-11.123, 2.985, 19.053], [-16.095, 4.708, 19.053], [-7.394, 5.569, 21.108], [-4.907, 7.291, 21.108], [-9.88, 3.846, 21.108], [-14.852, 5.569, 21.108], [-12.366, 7.291, 21.108], [-17.338, 3.846, 21.108], [-4.907, 4.708, 21.108], [-17.338, 6.43, 21.108], [-7.394, 2.985, 21.108], [-12.366, 4.708, 21.108], [-9.88, 6.43, 21.108], [-14.852, 2.985, 21.108]]}, "work_of_adhesion_is_capped": "The calculated work to part is larger than the metal's own work of cohesion, so the work of adhesion is the latter. The work to part is the interface's, and a margin of under about 0.1 J/m² doesn't settle which would break first.", "notes_on_the_results": {"warnings": ["The first layer's atoms have moved sideways against one another by 0.7 Å in rms, so that layer has turned or rearranged under the rest of the film, and the results are for that structure. In PET-MAD this placing takes 3.86 J/m² to part, against a median of 3.84 for all 16."]}, "run_times": ["search of a film's placings with PET-MAD (138 atoms): 88 s on 16 vCPUs (AMD EPYC).", "r²SCAN+rVV10 relaxation of a slab, 5 runs (48 to 138 atoms): 62 to 418 s each on 16 vCPUs (AMD EPYC, Intel Xeon)."]}